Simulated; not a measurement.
{"formula": "Ba2Sr", "space_group": "P-3m1", "property": "plasma frequency and Fermi velocity", "method": {"name": "r²SCAN", "program": "The DFT code and BoltzTraP2 26.3.1", "known_error": "In our tests on 28 metals, its plasma frequencies missed the measured ones by 13% in the median and were mostly too high, most of all in the magnets Fe and FeSn, at 1.7 and 2.6 times the measured."}, "notes": ["BoltzTraP2 interpolated the bands from 3249 irreducible k-points. The sums over the Fermi surface are at 300 K, without spin–orbit coupling, averaged over magnetic domains. The plasma frequency is Drude's, unscreened. All electrons are taken to have one mean free path λ, which isn't calculated. Correlations that make electrons heavier are left out.", "These are the figures of the magnetic order that is given, and can change much with that order."], "caution": "The crystal's structure or ground state is in some doubt; see the notes after the results.", "structure": {"cell": {"a": 7.115, "c": 4.305}, "sites": [["Ba", "2d", "1/3", "2/3", 0.337], ["Sr", "1a", 0, 0, 0]], "relaxed_in": "r²SCAN", "starting_structure": "a calculated one from the Alexandria database"}, "values": {"plasma_frequency_eV": 1.61, "rms_fermi_velocity_1e5_m_per_s": 2.69, "resistivity_times_mean_free_path_1e-16_ohm_m2": 54.1}, "ground_state": {"method": "r²SCAN", "program": "dft", "energy_above_hull_meV_per_atom": 3, "magnetic_order": "antiferromagnetic"}, "notes_on_the_results": {"notes": ["On their own k-mesh, these sums have 0.86 states per eV and atom at the Fermi level.", "The resistivity times λ is 54.5 × 10⁻¹⁶ Ω m² in the ab plane and 53.1 along c, with a harmonic mean of 54.1.", "The remaining notes are on the crystal's structure and ground state.", "DFT often gives a metal weak moments that the real one lacks, so this one's may not be real.", "In its magnetic order, a distortion strains the crystal by up to 1.4% and shifts atoms by up to 0.02 Å, which is averaged out in the structure that is given."]}, "run_times": {"this_property": ["r²SCAN single point with band energies, 10 runs (6 atoms, 240 k-points, spin-polarised): from 28 s (bands at 66 k-points) to 90 s (bands at 1,625 k-points) on 16 vCPUs (AMD EPYC), summing to 9.1 min.", "BoltzTraP2, band interpolation and Boltzmann transport, 4 runs (6 atoms, 12 bands): from 3 s (66 irreducible k-points) to 9 s (1,183 irreducible k-points) on 4 vCPUs (AMD EPYC), summing to 19 s.", "BoltzTraP2, band interpolation and Boltzmann transport (6 atoms, 12 bands, 3,249 irreducible k-points): 28 s on 32 vCPUs (AMD EPYC).", "Together these used 2.7 vCPU-hours."]}}